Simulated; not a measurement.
{"material": "amorphous In₇₃Sn₂₇ oxide", "family": "amorphous oxide semiconductors", "design": {"base": "In", "second": "Sn", "second_percent": 27, "third": null, "third_percent": 0, "fourth": null, "fourth_percent": 0}, "nominal_atomic_percent": {"In": 27.7, "O": 62.05, "Sn": 10.25}, "method": "One cell of this glass, which learned potentials quenched from the melt and DFT then relaxed. One cell's values scatter about the glass's. Springs kept the hot anions from pairing. So fast a quench leaves more disorder than a real glass has, and the composition may really crystallise or unmix. VASP then calculated the cells in r²SCAN+rVV10 at one k-point, without spin. A cell counts as relaxed if no force is over 0.15 eV/Å. A learned potential proposes how the ions follow a strain or a field, and directions in which it slides are pinned. That can leave one cell's modulus a fifth too high. The moduli are Voigt's averages, an upper bound. Neighbours are counted within 1.32 times the cation's usual distance to its three nearest anions, and their means are over the cations. The mean bond length averages each kind of bond's median. The formation energy is from the elements' crystals and molecules, whose runs had their own cutoff and k-meshes, with no correction. The electrons' responses are plain r²SCAN's. ε∞ is from our DFT code, by perturbation theory on a 3×3×3 mesh, with the cells as VASP had relaxed them. The ions' part of κ is VASP's, with Born charges from a finite field at one k-point. The spectrum is VASP's, of independent electrons on a 3×3×3 mesh, with the empty bands raised by HSE06's shift. Tauc's line is fitted where α is 30,000 to 200,000 per cm, and no gap is given where it ends well below the cells' lowest transitions. The index is at 633 nm, from our DFT code's ε∞, with that spectrum's dispersion.", "check_against_measurements": {"summary": "Against measurements on dense films and bulk glasses of oxides and oxynitrides, this method's mean error, and its root-mean-square error in a change, were: density 1% low and 5% (45 cases); Young's modulus 18% low and 21% (29 cases); index 1% high and 3% (34 cases); dielectric constant κ 3% low and 37% (76 cases); Tauc gap 13% low and 23% (31 cases, and 1 with no value). Over amorphous materials of all sorts, they were 1% high and 2% for 50 bond lengths, and 1% high and 13% for 53 coordination numbers. No formation energy or thermal conductivity was compared. Those cases had ε∞ from VASP's finite field at one k-point, so the index and κ with our DFT code's ε∞ haven't been compared with measurements.", "properties": {"density": {"bar": "met", "least_change_taken_as_resolved": "12%"}, "Young's modulus": {"bar": "missed, with an error in a change of 21% (23% among films), against a bar of 11% and 64% for predicting no change", "least_change_taken_as_resolved": "26%"}, "refractive index": {"bar": "missed, with an error in a change of 4.1% among films, against a bar of 3.5% and 19% for predicting no change", "least_change_taken_as_resolved": "7%"}, "dielectric constant κ": {"bar": "missed, with an error in a change of 37% (45% among films), against a bar of 15% and 90% for predicting no change", "least_change_taken_as_resolved": "57%"}, "mean bond length": {"bar": "missed, with an error in a change of 2.7% among films, against a bar of 2% and 22% for predicting no change", "least_change_taken_as_resolved": "4%"}, "mean coordination number": {"bar": "missed, with an error in a change of 13% (15% among films), against a bar of 10% and 69% for predicting no change", "least_change_taken_as_resolved": "17%"}}}, "atoms_in_the_cell": {"In": 28, "O": 62, "Sn": 10}, "density_g_per_cm3": 6.846, "youngs_modulus_gpa": 113.725, "mean_coordination": 5.763, "mean_bond_length_angstrom": 2.134, "formation_energy_ev_per_atom": -1.761, "static_dielectric_constant": 17.162, "refractive_index": 2.209, "bulk_modulus_gpa": 106.488, "shear_modulus_gpa": 43.012, "electronic_dielectric_constant": 4.556, "hse06_gap_between_levels_at_gamma_ev": 1.843, "failures": [], "structure_from_the_learned_potential": {"cubic_cell_side_angstrom": 10.964, "positions_angstrom": {"In": [[2.344, 10.492, 6.92], [7.207, 1.508, 10.37], [3.327, 1.27, 10.628], [10.75, 0.457, 5.058], [1.006, 10.498, 2.24], [10.747, 3.106, 7.182], [8.653, 10.652, 2.306], [0.151, 8.244, 4.318], [1.111, 6.982, 7.507], [9.286, 5.6, 9.066], [2.561, 2.321, 4.856], [5.403, 10.804, 5.253], [7.052, 7.144, 3.125], [3.184, 4.527, 7.812], [7.952, 2.377, 4.999], [5.212, 9.621, 9.135], [4.837, 1.658, 7.863], [10.677, 2.594, 2.751], [9.59, 5.425, 4.34], [10.761, 1.52, 10.603], [3.158, 7.273, 0.149], [2.735, 4.112, 2.101], [8.213, 4.33, 0.995], [1.899, 5.458, 5.002], [5.174, 4.132, 10.282], [9.145, 9.423, 9.703], [10.091, 7.337, 0.993], [4.469, 7.342, 7.133]], "O": [[10.0, 5.295, 0.241], [4.41, 7.977, 1.859], [7.67, 10.799, 9.11], [9.396, 9.284, 0.821], [0.958, 3.128, 1.039], [2.875, 7.371, 5.561], [8.716, 7.439, 9.897], [1.694, 0.191, 0.382], [9.115, 3.99, 2.818], [7.027, 9.541, 5.814], [6.337, 2.838, 8.869], [2.555, 0.33, 8.839], [1.048, 9.838, 5.48], [1.307, 8.924, 8.035], [10.237, 9.885, 3.504], [2.99, 6.546, 8.368], [6.882, 0.467, 1.302], [3.658, 3.001, 9.087], [10.711, 10.73, 9.454], [8.925, 2.536, 10.868], [7.297, 5.112, 9.898], [4.349, 9.544, 7.133], [8.951, 8.946, 7.458], [4.959, 6.153, 10.753], [8.17, 6.002, 7.27], [3.46, 5.84, 3.471], [10.567, 6.702, 2.929], [9.679, 3.67, 5.407], [0.338, 5.931, 9.102], [6.599, 3.799, 5.765], [0.171, 6.627, 5.614], [1.37, 3.875, 3.744], [6.293, 1.349, 3.902], [1.085, 1.701, 6.283], [8.436, 7.163, 4.713], [3.611, 4.189, 5.737], [3.789, 1.062, 6.078], [6.246, 7.874, 8.345], [0.57, 2.995, 9.27], [6.444, 3.151, 0.855], [6.225, 8.944, 10.911], [1.281, 1.193, 3.542], [6.385, 5.199, 3.164], [6.507, 1.04, 6.676], [9.194, 1.293, 3.783], [1.309, 4.654, 6.906], [3.479, 9.071, 10.185], [8.955, 3.704, 8.16], [1.777, 8.65, 2.952], [1.052, 8.136, 0.108], [4.513, 9.666, 3.819], [5.181, 0.664, 9.73], [5.239, 5.167, 7.919], [10.353, 0.817, 1.547], [7.065, 9.178, 2.806], [3.945, 2.942, 0.79], [7.784, 6.536, 1.25], [4.273, 0.393, 1.586], [4.208, 3.128, 3.439], [2.314, 5.406, 0.48], [5.726, 6.796, 5.481], [9.29, 1.123, 6.489]], "Sn": [[5.164, 4.823, 4.62], [7.546, 7.698, 6.487], [3.487, 7.957, 3.684], [7.057, 4.332, 7.684], [5.425, 1.981, 2.188], [5.488, 9.747, 1.719], [0.768, 4.535, 10.542], [6.762, 7.033, 10.448], [1.538, 9.728, 9.846], [8.034, 10.737, 7.134]]}}, "structure_relaxed_by_dft": {"cubic_cell_side_angstrom": 10.937, "positions_angstrom": {"In": [[2.335, 10.48, 6.894], [7.193, 1.509, 10.341], [3.315, 1.281, 10.608], [10.723, 0.438, 5.047], [1.0, 10.456, 2.228], [10.717, 3.079, 7.165], [8.62, 10.625, 2.309], [0.142, 8.206, 4.305], [1.112, 6.983, 7.481], [9.271, 5.585, 9.03], [2.558, 2.306, 4.84], [5.391, 10.777, 5.244], [7.004, 7.122, 3.12], [3.162, 4.529, 7.804], [7.928, 2.365, 4.993], [5.203, 9.614, 9.108], [4.816, 1.67, 7.844], [10.641, 2.58, 2.75], [9.565, 5.398, 4.332], [10.736, 1.522, 10.583], [3.147, 7.26, 0.146], [2.72, 4.102, 2.096], [8.193, 4.325, 0.991], [1.879, 5.429, 4.993], [5.158, 4.13, 10.274], [9.136, 9.402, 9.683], [10.062, 7.316, 0.998], [4.47, 7.317, 7.12]], "O": [[9.981, 5.278, 0.239], [4.412, 7.941, 1.866], [7.649, 10.767, 9.091], [9.352, 9.257, 0.826], [0.959, 3.119, 1.038], [2.856, 7.337, 5.566], [8.706, 7.419, 9.861], [1.685, 0.203, 0.38], [9.077, 3.969, 2.817], [7.024, 9.527, 5.785], [6.314, 2.842, 8.844], [2.576, 0.341, 8.812], [1.038, 9.786, 5.472], [1.315, 8.917, 8.019], [10.202, 9.838, 3.49], [2.98, 6.548, 8.375], [6.858, 0.469, 1.298], [3.639, 3.012, 9.077], [10.691, 10.715, 9.42], [8.907, 2.54, 10.838], [7.272, 5.104, 9.86], [4.345, 9.521, 7.104], [8.95, 8.926, 7.433], [4.947, 6.153, 10.719], [8.153, 5.987, 7.23], [3.443, 5.816, 3.461], [10.56, 6.654, 2.917], [9.662, 3.642, 5.39], [0.35, 5.926, 9.078], [6.579, 3.791, 5.745], [0.15, 6.598, 5.61], [1.353, 3.851, 3.734], [6.278, 1.343, 3.897], [1.092, 1.674, 6.273], [8.423, 7.149, 4.685], [3.594, 4.163, 5.73], [3.786, 1.063, 6.061], [6.248, 7.862, 8.317], [0.583, 2.98, 9.237], [6.433, 3.147, 0.857], [6.211, 8.93, 10.884], [1.286, 1.173, 3.531], [6.365, 5.163, 3.142], [6.5, 1.045, 6.668], [9.163, 1.275, 3.786], [1.294, 4.633, 6.892], [3.483, 9.067, 10.179], [8.933, 3.689, 8.132], [1.776, 8.612, 2.944], [1.049, 8.134, 0.118], [4.482, 9.647, 3.815], [5.172, 0.679, 9.711], [5.219, 5.18, 7.86], [10.317, 0.808, 1.543], [7.035, 9.157, 2.815], [3.936, 2.943, 0.796], [7.765, 6.525, 1.248], [4.249, 0.393, 1.585], [4.195, 3.11, 3.437], [2.321, 5.39, 0.467], [5.7, 6.798, 5.417], [9.283, 1.125, 6.489]], "Sn": [[5.145, 4.799, 4.604], [7.542, 7.689, 6.457], [3.482, 7.929, 3.69], [7.036, 4.327, 7.663], [5.415, 1.975, 2.185], [5.467, 9.723, 1.716], [0.771, 4.522, 10.507], [6.755, 7.029, 10.416], [1.544, 9.716, 9.824], [8.022, 10.713, 7.121]]}}, "run_times": ["r²SCAN response to a field in our DFT code, 4 runs (100 to 103 atoms): 30 to 36 s each on one H100."]}